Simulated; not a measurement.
{"material": "amorphous Sc₀.₇Ca₀.₃O₁.₃₅ on 4H-SiC", "family": "amorphous insulators on GaN and silicon carbide", "design": {"channel": "4H-SiC", "host": "Sc", "guest": "Ca", "share": 0.3, "nitrogen": 0}, "what": "one cell of amorphous Sc₀.₇Ca₀.₃O₁.₃₅", "formula": "Ca14Sc32O62", "method": "Quenched from the melt with the learned potential PET-MAD, which also gave the vibrations, and relaxed with its cell in r²SCAN (our DFT code). The gap with vibrations is from one snapshot, so its difference from the gap at rest is noisy. A gap is at Γ. It passes over one filled level for every 20 anions, and up to as many empty ones that are spread over fewer than ten atoms. Our DFT code is version 0.2.0, and VASP is version 6.6.1, in our patched build r10. PET-MAD gives forces in two ways, as the gradient of its energy and by a quicker direct prediction, which needn't agree with it. This cell was quenched with the gradient, and the glasses in the method's own check against measurements with the direct forces. The optical permittivity is from r²SCAN in VASP.", "check_against_measurements": {"summary": "Barriers for holes were compared with 18 photoemission values from three groups, mostly of simple oxides on GaN. A change of insulator within one group's values was 0.63 eV off, against 1.03 eV for predicting no change, but among the metal oxides alone it was hardly better than predicting no change. Barriers for electrons failed the same check (1.6 eV off, no better than no change), and oxynitrides, the interface's own dipole and the other properties are unchecked.", "properties": {"barrier for holes": {"bar": "missed, with an error in a change of 0.63 eV, where 0.5 was allowed and predicting no change gives 1.03", "least_change_taken_as_resolved": "0.65 eV"}}, "failed": {"barrier for electrons": "an error in a change of 1.63 eV, against a bar of 0.50 and 1.60 for predicting no change"}}, "known_limit": "Against 12 measured cases on GaN and SiC, ten of this method's conduction edges were within about 0.8 eV, as often high as low. MgO's was about 3 eV too low, and that of an oxide of Al and Ti 1.5 eV too high. So a change in the barrier for electrons between insulators was no better than predicting none.", "caveats": ["By our own rule, a cell is partly crystallised if its cations' strongest Bragg peak is over half a perfect crystal's. Glassy ones have 0.15 to 0.4 of it, and some lie between.", "The hybrid's gaps of these glasses can miss those of real films by about 2 eV either way. Silica's is 9.9 eV against a measured 8.9 (Afanas'ev and Stesmans, 2000), and MgO's barriers on GaN are 2.3 eV for holes and 0.1 for electrons, against a measured 1.2 and 2.8 (Supardan and colleagues, 2019)."], "quench_ps": 14.1, "partly_crystallised": false, "density_g_cm3": 3.39, "optical_permittivity_zz": 3.807, "gap_ev": {"r2scan": 4.177, "hse06": 5.239, "dielectric_dependent_pbe0": 6.097, "dielectric_dependent_pbe0_with_vibrations": 5.954}, "cations": {"Ca": {"anions_around": 5.5, "median_bond_angstrom": 2.344}, "Sc": {"anions_around": 5.656, "median_bond_angstrom": 2.103}}, "largest_force_left_ev_angstrom": 0.025, "structure_from_learned_potential": {"lattice_angstrom": [[11.455, 0.0, 0.0], [0.0, 11.455, 0.0], [0.0, 0.0, 11.455]], "sites_fractional": [["O", 0.2688, 0.7321, 0.9633], ["O", 0.3986, 0.779, 0.1686], ["O", 0.91, 0.9213, 0.2944], ["Sc", 0.1268, 0.9134, 0.8476], ["O", 0.5971, 0.4724, 0.6142], ["O", 0.1434, 0.2189, 0.9838], ["Sc", 0.4271, 0.5212, 0.6357], ["Sc", 0.2393, 0.8572, 0.0819], ["Sc", 0.2274, 0.4974, 0.4509], ["O", 0.5037, 0.8784, 0.8761], ["Sc", 0.3466, 0.2539, 0.6803], ["O", 0.0945, 0.1482, 0.4223], ["O", 0.0619, 0.4177, 0.4652], ["Sc", 0.8708, 0.8527, 0.6475], ["Sc", 0.3897, 0.2778, 0.4158], ["O", 0.4428, 0.3916, 0.752], ["Ca", 0.7416, 0.8493, 0.3864], ["Sc", 0.6334, 0.884, 0.7415], ["O", 0.9205, 0.2519, 0.26], ["O", 0.3672, 0.261, 0.109], ["Ca", 0.5719, 0.8061, 0.0497], ["Ca", 0.1615, 0.7541, 0.6206], ["Sc", 0.7739, 0.6176, 0.2046], ["Sc", 0.0775, 0.3002, 0.3347], ["O", 0.9114, 0.0065, 0.5681], ["O", 0.4207, 0.4886, 0.1729], ["Sc", 0.0404, 0.5557, 0.132], ["O", 0.2724, 0.8569, 0.7515], ["O", 0.0241, 0.5787, 0.9546], ["O", 0.2646, 0.4779, 0.9863], ["Ca", 0.7176, 0.6183, 0.6696], ["O", 0.724, 0.2524, 0.7501], ["O", 0.4657, 0.1961, 0.5507], ["O", 0.0166, 0.8127, 0.7482], ["Sc", 0.0246, 0.8079, 0.3763], ["O", 0.2634, 0.9844, 0.9533], ["Ca", 0.3712, 0.327, 0.9182], ["O", 0.2078, 0.5899, 0.1897], ["O", 0.133, 0.6556, 0.4461], ["Ca", 0.7029, 0.3688, 0.493], ["O", 0.1258, 0.9212, 0.4763], ["O", 0.845, 0.4795, 0.5852], ["O", 0.404, 0.1594, 0.8231], ["Sc", 0.4404, 0.9306, 0.2722], ["Sc", 0.1969, 0.022, 0.3303], ["Ca", 0.9025, 0.0965, 0.3842], ["Ca", 0.5002, 0.7742, 0.5308], ["O", 0.494, 0.6439, 0.9624], ["O", 0.6498, 0.4867, 0.1534], ["O", 0.3149, 0.9962, 0.1747], ["Sc", 0.07, 0.2344, 0.8238], ["O", 0.2678, 0.6016, 0.7294], ["Sc", 0.802, 0.1336, 0.6435], ["Sc", 0.9937, 0.9594, 0.1426], ["O", 0.25, 0.3629, 0.3324], ["O", 0.0849, 0.3808, 0.1683], ["Sc", 0.5341, 0.3451, 0.1354], ["Sc", 0.2604, 0.1226, 0.0674], ["O", 0.5659, 0.3774, 0.959], ["O", 0.9082, 0.7578, 0.5014], ["O", 0.6607, 0.6948, 0.3099], ["O", 0.1101, 0.0997, 0.1847], ["Sc", 0.084, 0.0669, 0.5922], ["Ca", 0.9298, 0.5704, 0.4317], ["O", 0.5007, 0.6775, 0.6985], ["O", 0.3866, 0.6004, 0.4583], ["O", 0.7353, 0.6928, 0.0465], ["O", 0.3752, 0.8783, 0.4219], ["O", 0.7476, 0.175, 0.4783], ["Sc", 0.1696, 0.5063, 0.8426], ["O", 0.7824, 0.4705, 0.3383], ["Ca", 0.278, 0.7222, 0.3283], ["Sc", 0.3834, 0.7274, 0.8222], ["O", 0.1432, 0.8617, 0.2439], ["O", 0.5338, 0.3342, 0.3392], ["Sc", 0.6373, 0.5467, 0.9872], ["O", 0.0555, 0.8645, 0.009], ["O", 0.97, 0.218, 0.6507], ["O", 0.485, 0.9481, 0.6521], ["Sc", 0.617, 0.3793, 0.7776], ["Sc", 0.3938, 0.0363, 0.5322], ["O", 0.6868, 0.8252, 0.5765], ["O", 0.751, 0.0114, 0.7622], ["Sc", 0.9787, 0.3864, 0.6203], ["O", 0.9002, 0.0755, 0.0611], ["Sc", 0.3519, 0.6185, 0.0695], ["O", 0.7719, 0.7718, 0.7816], ["O", 0.322, 0.3889, 0.5494], ["O", 0.2116, 0.3303, 0.7789], ["O", 0.0813, 0.063, 0.7769], ["O", 0.6722, 0.2382, 0.1588], ["Sc", 0.3842, 0.9924, 0.8041], ["Ca", 0.7667, 0.1469, 0.9275], ["Sc", 0.7903, 0.3623, 0.205], ["Ca", 0.5388, 0.5407, 0.3237], ["O", 0.2616, 0.0991, 0.6209], ["Ca", 0.9061, 0.7453, 0.9196], ["O", 0.7392, 0.5041, 0.8463], ["Sc", 0.0001, 0.2214, 0.089], ["O", 0.6049, 0.963, 0.2832], ["O", 0.9198, 0.2776, 0.9358], ["O", 0.8726, 0.4719, 0.0931], ["Sc", 0.8977, 0.4508, 0.9145], ["Ca", 0.6183, 0.1499, 0.3293], ["O", 0.0151, 0.4326, 0.7814], ["Sc", 0.2624, 0.4064, 0.159], ["O", 0.9468, 0.6587, 0.247], ["O", 0.3624, 0.1047, 0.3646]]}, "structure_after_r2scan": {"lattice_angstrom": [[11.329, -0.144, -0.199], [-0.144, 11.504, -0.268], [-0.199, -0.268, 11.255]], "sites_fractional": [["O", 0.2504, 0.7175, 0.9701], ["O", 0.3853, 0.7848, 0.1758], ["O", 0.9046, 0.9178, 0.2943], ["Sc", 0.1304, 0.9175, 0.853], ["O", 0.5905, 0.4682, 0.6135], ["O", 0.1472, 0.228, 0.9795], ["Sc", 0.4196, 0.5294, 0.6341], ["Sc", 0.2337, 0.8607, 0.095], ["Sc", 0.2303, 0.4996, 0.4197], ["O", 0.5142, 0.8839, 0.8951], ["Sc", 0.3278, 0.2604, 0.6477], ["O", 0.0817, 0.1361, 0.4237], ["O", 0.073, 0.4104, 0.4564], ["Sc", 0.8705, 0.8539, 0.6517], ["Sc", 0.4201, 0.2807, 0.4024], ["O", 0.4103, 0.3983, 0.7459], ["Ca", 0.7367, 0.8524, 0.3872], ["Sc", 0.6372, 0.8721, 0.7553], ["O", 0.9056, 0.253, 0.2659], ["O", 0.3714, 0.2585, 0.097], ["Ca", 0.5906, 0.8066, 0.086], ["Ca", 0.1616, 0.7555, 0.6254], ["Sc", 0.7783, 0.6181, 0.201], ["Sc", 0.0832, 0.2806, 0.3291], ["O", 0.9088, 0.0042, 0.5688], ["O", 0.4229, 0.4861, 0.1771], ["Sc", 0.041, 0.5485, 0.1449], ["O", 0.2803, 0.8633, 0.7621], ["O", 0.0124, 0.5932, 0.9711], ["O", 0.2529, 0.4814, 0.991], ["Ca", 0.7305, 0.6006, 0.6728], ["O", 0.6943, 0.2343, 0.7505], ["O", 0.4842, 0.2299, 0.562], ["O", 0.0202, 0.8044, 0.7571], ["Sc", 0.0155, 0.8022, 0.3757], ["O", 0.2729, 0.9864, 0.9685], ["Ca", 0.3447, 0.3218, 0.9062], ["O", 0.2147, 0.5697, 0.2246], ["O", 0.1344, 0.6524, 0.4498], ["Ca", 0.7085, 0.3554, 0.4991], ["O", 0.1235, 0.911, 0.4941], ["O", 0.8658, 0.467, 0.5961], ["O", 0.3762, 0.1619, 0.7916], ["Sc", 0.4452, 0.9466, 0.272], ["Sc", 0.2078, 0.0101, 0.3807], ["Ca", 0.8922, 0.0938, 0.3902], ["Ca", 0.4899, 0.7842, 0.5451], ["O", 0.4876, 0.6497, 0.9762], ["O", 0.653, 0.4884, 0.1406], ["O", 0.2986, 0.0078, 0.2024], ["Sc", 0.0556, 0.2285, 0.8229], ["O", 0.2701, 0.6138, 0.7374], ["Sc", 0.7845, 0.1217, 0.645], ["Sc", 0.9917, 0.9731, 0.1511], ["O", 0.261, 0.3292, 0.3182], ["O", 0.0821, 0.3761, 0.1723], ["Sc", 0.5334, 0.3476, 0.118], ["Sc", 0.2512, 0.1249, 0.0822], ["O", 0.5432, 0.3847, 0.9443], ["O", 0.901, 0.7525, 0.5018], ["O", 0.6548, 0.7048, 0.2825], ["O", 0.0999, 0.1202, 0.1844], ["Sc", 0.0813, 0.0842, 0.5991], ["Ca", 0.9375, 0.5616, 0.4427], ["O", 0.5067, 0.688, 0.7118], ["O", 0.3923, 0.6149, 0.4602], ["O", 0.7443, 0.6879, 0.0412], ["O", 0.381, 0.9005, 0.4256], ["O", 0.7283, 0.1537, 0.4728], ["Sc", 0.1619, 0.5668, 0.8727], ["O", 0.7729, 0.4841, 0.3438], ["Ca", 0.2785, 0.7342, 0.3422], ["Sc", 0.3907, 0.7324, 0.8374], ["O", 0.1399, 0.8605, 0.2552], ["O", 0.564, 0.3356, 0.3239], ["Sc", 0.6315, 0.5488, 0.9761], ["O", 0.0593, 0.8788, 0.0161], ["O", 0.9376, 0.2197, 0.6552], ["O", 0.4953, 0.9585, 0.6672], ["Sc", 0.5914, 0.3643, 0.7652], ["Sc", 0.4475, 0.0595, 0.5337], ["O", 0.6817, 0.8323, 0.5755], ["O", 0.7604, 0.0003, 0.7707], ["Sc", 0.0094, 0.3748, 0.625], ["O", 0.8907, 0.0753, 0.062], ["Sc", 0.3536, 0.6191, 0.0851], ["O", 0.776, 0.7637, 0.7798], ["O", 0.3299, 0.4014, 0.5257], ["O", 0.1545, 0.2617, 0.6792], ["O", 0.0802, 0.0579, 0.7768], ["O", 0.6751, 0.2413, 0.118], ["Sc", 0.3953, 0.9953, 0.8164], ["Ca", 0.7497, 0.1476, 0.9326], ["Sc", 0.783, 0.3667, 0.2071], ["Ca", 0.5554, 0.5417, 0.3292], ["O", 0.2785, 0.1001, 0.5398], ["Ca", 0.9047, 0.7541, 0.9296], ["O", 0.7354, 0.4903, 0.8426], ["Sc", 0.9905, 0.227, 0.0861], ["O", 0.6139, 0.9505, 0.2384], ["O", 0.9117, 0.274, 0.928], ["O", 0.8782, 0.4616, 0.0975], ["Sc", 0.8982, 0.4479, 0.9114], ["Ca", 0.638, 0.1422, 0.2849], ["O", 0.0424, 0.4307, 0.8007], ["Sc", 0.262, 0.3971, 0.1556], ["O", 0.9526, 0.6548, 0.2558], ["O", 0.4576, 0.1103, 0.3566]]}, "run_times": ["r²SCAN and HSE06 on the channel's crystal in our DFT code (8 atoms): 8 s on 16 vCPUs (Intel Xeon).", "melt and quench of the insulator on the channel with PET-MAD, 10 runs (281 atoms): 649 to 3,002 s each on 16 vCPUs (AMD EPYC, Intel Xeon).", "r²SCAN relaxation of the stack in our DFT code, 10 runs (377 atoms): 281 to 489 s each on 16 vCPUs (Intel Xeon).", "melt, quench and vibrations of the glass with PET-MAD, on its energy's gradient, 6 runs (108 atoms): 5,181 to 5,277 s each on 4 vCPUs (AMD EPYC).", "r²SCAN relaxation of the glass in our DFT code, 6 runs (108 atoms): 144 to 1,000 s each on 16 vCPUs (AMD EPYC, Intel Xeon).", "levels of the glass in our DFT code, once with HSE06 and twice with dielectric-dependent PBE0, 6 runs (108 atoms): 288 to 733 s each on 16 vCPUs (AMD EPYC, Intel Xeon)."]}